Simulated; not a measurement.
{"formula": "MoO(SO4)", "space_group": "P-1", "property": "surface energy and band edges", "of": {"face": "(0 1 -1)", "termination": "S, with O at 0.25 Å beneath it as cut"}, "method": {"name": "r²SCAN+U (U = 2.7 eV on Mo) on a slab", "program": "dft", "known_error": "Magnets with a gap are untested, and on ten faces of other crystals ionisation energies were on average 0.8 eV too low in r²SCAN and 0.4 eV off in HSE06, and up to 1.7 and 1.1 too low. No slab in those tests had a U."}, "notes": ["The slab was started in the crystal's magnetic order, and no other was tried at the face.", "The band edges are the crystal's own, and leave out the face's states in the gap.", "The moments are sizes, for each element's outermost atoms, however deep those lie. Each is within a sphere whose radius is about 0.4 of its atom's shortest bond, so a change in that bond at the face changes the value by that alone.", "The cut breaks 5.5 S–O (1.46 Å) bonds per nm², for the two new faces together.", "The slab is bare and stoichiometric. A learned potential (PET-OMat) chose its cut and starting positions, from which r²SCAN+U relaxed it, with its middle held. A reconstruction may have been missed.", "The remaining notes are on the crystal's structure and ground state.", "The gap in r²SCAN+U may be too narrow, but a U on Mo or W can also open a gap in a crystal that is really a metal.", "r²SCAN+U can choose the wrong magnetic order, or give one to a crystal that really has none."], "caution": "Some of these results are doubtful; see the notes after them.", "values": {"surface_energy_J_per_m2": 0.51, "ionisation_energy_eV": 5.99, "electron_affinity_eV": 4.42, "gap_at_face_eV": 1.02, "empty_surface_states_below_conduction_bottom_eV": 0.55, "tensile_surface_stress_averaged_over_directions_N_per_m": 1.5, "outer_atoms_move_out_from_slab_middle_A": {"S": 0.03}, "moment_within_spheres_of_topmost_atoms_μB": {"Mo": 0.49}, "their_moment_within_spheres_in_the_crystal_μB": {"Mo": {"least": 0.69, "greatest": 1.56}}}, "structure": {"cell": {"a": 5.181, "b": 5.268, "c": 7.367, "alpha": 110.07, "beta": 108.97, "gamma": 92.44}, "sites": [["Mo", "1a", 0, 0, 0], ["Mo", "1g", 0, 0.5, 0.5], ["S", "2i", 0.396, 0.1415, 0.7522], ["O", "2i", 0.0645, 0.2954, 0.236], ["O", "2i", 0.2946, 0.1865, 0.9258], ["O", "2i", 0.2767, 0.8687, 0.5865], ["O", "2i", 0.2987, 0.8258, 0.164], ["O", "2i", 0.3351, 0.3565, 0.6688]], "relaxed_in": "r²SCAN+U (U = 2.7 eV on Mo)", "starting_structure": "a calculated one from the Alexandria database", "slab": {"atoms": 140, "thickness_A": 24.4, "surface_cell": {"a": 7.44, "b": 10.36, "gamma": 110.6}}}, "ground_state": {"method": "r²SCAN+U", "program": "dft", "energy_above_hull_meV_per_atom": 0, "magnetic_order": "antiferromagnetic"}, "notes_on_the_results": {"notes": ["A calculation of the band edges in HSE06 failed.", "In the slab's middle, the orbitals that have a U started from the crystal's own filling. Near its faces they went on from a thinner slab's, which had started from that too. The free atoms were slightly shaken. Some or all of the outer Mo ions ended in another filling than the crystal's. The outer ions' other fillings weren't searched, and one may lie lower."]}, "run_times": {"this_property": ["The learned potential PET-OMat, first guess at the structure, which DFT may not use (28 atoms): 13 s on 4 vCPUs (AMD EPYC).", "The learned potential PET-OMat, screening and relaxations of candidate slabs, 4 runs: from 3.9 min (at most 96 atoms, 1 face) to 11 min (at most 96 atoms, 8 faces) on 16 vCPUs, summing to 27 min.", "r²SCAN+U relaxation in a fixed cell, 9 runs (spin-polarised): from 37 s (28 atoms, 30 k-points, 7 steps) to 9.4 min (140 atoms, 6 k-points, cell with vacuum, 14 steps) on 16 vCPUs (AMD EPYC), summing to 33 min.", "r²SCAN+U single point, 11 runs (spin-polarised): from 7 s (28 atoms, 36 k-points) to 3.2 min (140 atoms, 6 k-points, cell with vacuum) on 16 vCPUs (AMD EPYC), summing to 13 min.", "r²SCAN+U single point with band energies, 4 runs (spin-polarised): from 10 s (28 atoms, 3×3×3 k-mesh, bands at 1 k-point) to 6.3 min (140 atoms, 6 k-points, bands at 17 k-points, cell with vacuum) on 16 vCPUs (AMD EPYC), summing to 18 min.", "HSE06 single point with band energies, 2 runs (28 atoms, 3×3×3 k-mesh, bands at 3 k-points, spin-polarised): 31 to 61 s each on 16 vCPUs (AMD EPYC).", "PBEsol+U single point, 2 runs (28 atoms, 8 k-points, spin-polarised): 6 to 12 s each on 4 vCPUs.", "PBEsol+U search for the lowest filling of the orbitals (28 atoms, 8 k-points, spin-polarised, light settings): 18 s on 4 vCPUs (AMD EPYC).", "HSE06 single point, with its SCF unconverged, 4 runs (84 atoms, 4 k-points, spin-polarised, cell with vacuum): 9.2 to 19 min each on 32 vCPUs (AMD EPYC), summing to 56 min.", "Together these used 55 vCPU-hours.", "These runs were for 3 cuts of its faces together."]}}